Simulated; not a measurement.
{"formula": "Y6NiSi2S14", "space_group": "P3", "property": "lattice thermal conductivity", "of": {"temperature_K": 600}, "method": {"name": "the phonons' Boltzmann equation with three-phonon, four-phonon and isotope scattering but none by spins, and wave-like tunnelling between branches, on forces from r²SCAN", "program": "The DFT code, phono3py 4.13 and FourPhonon 1.3, with our own scripts for the force constants", "known_error": "In our test of r²SCAN near 300 K on 7 crystals with such strongly damped phonons, it was typically a factor of 1.4 from the measured value, and mostly too low. None of those was a metal or a magnet, or held hydrogen."}, "notes": ["The crystal is taken as perfectly ordered, and any mixing of its elements on one kind of site, as in a solid solution, would usually lower the conductivity, and greatly if their masses differ widely.", "The conductivity is a mean over directions, for the perfect lattice as it is at 0 K, whether or not that survives to this temperature.", "The force constants were fitted to the forces in 92 randomly displaced supercells, with Born charges found by perturbation theory with PBEsol+U, on the crystal as relaxed in that, with a U of 6.2 eV on Ni.", "The forces are those of the ferromagnetic state that was calculated, at 0 K. Heat that the spins carry is left out, and so is their scattering of phonons. That scattering would lower the lattice's part, above all where the spins are disordered. In our test at 300 K, MnF₂, MnO and MnTe, and NiO and Fe₂O₃ with a U, came out at 0.7 to 1.4 times their measured conductivities, but Cr₂O₃ at 3.4 times.", "The strongest bonds set the cubic forces' share, which says little of a loosely held atom.", "The carriers' medians are weighted by the heat that each mode carries, and that of the free path needn't be the product of the other two. These medians follow whichever modes still carry the heat, so more scattering can raise them.", "Branches are counted from the lowest at each wavevector.", "The phonons' mesh has 275 wavevectors, and a listed mode's share of the heat is that of all its equivalent wavevectors together. The modes nearest Γ also stand for the longer waves that the mesh misses, so their shares, and those of the lowest frequencies, depend on the mesh.", "Tunnelling between branches is in the conductivity, and is left out of the shares of the heat and of the medians.", "An element's sites are numbered in the order in which the structure lists them.", "The heat capacity and the diffusivity too are the vibrations' alone.", "Wavevectors q are in the reciprocal axes of the conventional cell.", "The remaining notes are on the crystal's structure and ground state.", "r²SCAN can choose the wrong magnetic order, or give one to a crystal that really has none."], "caution": "Some of these results are doubtful; see the notes after them.", "structure": {"cell": {"a": 9.803, "c": 5.69}, "sites": [["Y", "3d", 0.1309, 0.3555, 0], ["Y", "3d", 0.3572, 0.2266, 0.4992], ["Ni", "1a", 0, 0, 0.2883], ["Si", "1b", "1/3", "2/3", 0.41], ["Si", "1c", "2/3", "1/3", 0.9167], ["S", "1b", "1/3", "2/3", 0.7787], ["S", "1c", "2/3", "1/3", 0.285], ["S", "3d", 0.0898, 0.2456, 0.5212], ["S", "3d", 0.1052, 0.5818, 0.2625], ["S", "3d", 0.2426, 0.1508, 0.0491], ["S", "3d", 0.5222, 0.1053, 0.769]], "relaxed_in": "r²SCAN", "starting_structure": "a guess, made by putting other elements into another crystal's structure, and relaxing or resizing it with learned potentials"}, "values": {"conductivity_W_per_m_K": 1.0, "conductivity_by_axis_W_per_m_K": {"a": 1.0, "b": 1.0, "c": 1.1}, "isotopically_pure_conductivity_W_per_m_K": 1.0, "conductivity_in_100_nm_grains_W_per_m_K": 0.9, "conductivity_by_axis_within_one_100_nm_grain_W_per_m_K": {"a": 0.87, "b": 0.87, "c": 0.94}, "frequency_below_which_heat_is_carried_in_100_nm_grains_cm-1": {"50%": 47, "90%": 110}, "percent_of_heat_by_the_lowest_three_branches_in_100_nm_grains": 77, "lattice_thermal_diffusivity_mm2_per_s": 0.53, "isochoric_heat_capacity_MJ_per_m3_K": 1.95, "heat_carriers": {"median_free_path_nm": 18, "median_speed_km_per_s": 3.1, "median_lifetime_ps": 4.6, "percent_of_heat_capacity_that_carries_half_the_heat": 0.3}, "frequency_below_which_heat_is_carried_cm-1": {"50%": 44, "90%": 95}, "percent_of_heat_by_frequency_cm-1": {"0 to 40": 38, "40 to 60": 38, "60 to 80": 10, "80 to 100": 5, "100 to 120": 2, "120 to 140": 2, "140 to 160": 1, "over 160": 5}, "percent_of_heat_by_branch": {"1": 25, "2": 29, "3": 27, "4": 4, "5": 2, "6": 2, "7 to 69": 11}, "modes_that_carry_the_most_heat": [{"branch": 3, "at": "q = (1/5, 0, 0)", "equivalent_wavevectors": 6, "frequency_cm-1": 44, "speed_km_per_s": 5.2, "lifetime_ps": 5.6, "percent_of_heat": 8.2}, {"branch": 1, "at": "q = (1/5, 0, 0)", "equivalent_wavevectors": 6, "frequency_cm-1": 25, "speed_km_per_s": 3.1, "lifetime_ps": 13, "percent_of_heat": 6.6}, {"branch": 3, "at": "q = (1/5, 0, 1/11)", "equivalent_wavevectors": 6, "frequency_cm-1": 54, "speed_km_per_s": 5.2, "lifetime_ps": 4.8, "percent_of_heat": 5.7}, {"branch": 2, "at": "q = (1/5, 0, 0)", "equivalent_wavevectors": 6, "frequency_cm-1": 26, "speed_km_per_s": 3.3, "lifetime_ps": 8.9, "percent_of_heat": 5.2}, {"branch": 3, "at": "q = (0, 0, 1/11)", "equivalent_wavevectors": 2, "frequency_cm-1": 27, "speed_km_per_s": 5.0, "lifetime_ps": 17, "percent_of_heat": 5.2}, {"branch": 2, "at": "q = (0, 1/5, 1/11)", "equivalent_wavevectors": 6, "frequency_cm-1": 32, "speed_km_per_s": 3.2, "lifetime_ps": 10, "percent_of_heat": 4.4}, {"branch": 3, "at": "q = (0, 1/5, 1/11)", "equivalent_wavevectors": 6, "frequency_cm-1": 53, "speed_km_per_s": 5.2, "lifetime_ps": 3.7, "percent_of_heat": 4.3}, {"branch": 2, "at": "q = (1/5, 0, 1/11)", "equivalent_wavevectors": 6, "frequency_cm-1": 30, "speed_km_per_s": 3.0, "lifetime_ps": 7.4, "percent_of_heat": 3.0}], "heat_capacity_weighted_anharmonic_linewidth_percent_of_frequency": 4.4, "cubic_forces_at_classical_thermal_displacements_percent_of_harmonic": 23, "four_phonon_percent_of_heat_carrying_phonons_scattering": 10, "tunnelling_percent_of_conductivity": 32}, "ground_state": {"method": "r²SCAN", "program": "dft", "energy_above_hull_meV_per_atom": 0, "magnetic_order": "ferromagnetic", "kind_of_order_is_decided_in_this_method": false}, "notes_on_the_results": {"notes": ["The conductivity would be 8% higher without four-phonon scattering, and unchanged in the relaxation-time approximation.", "Our own correction for the longest sound waves, which phono3py's mesh samples poorly, gives 14% of the conductivity.", "The grains' walls are taken to scatter every phonon. The conductivity in grains includes 0.33 W/(m K) of tunnelling, which was calculated again with the walls' scattering added to the modes' widths. The values by axis within one grain include tunnelling.", "Tunnelling isn't calculated again for the mean values without four-phonon scattering and with one isotope of each element, but is held at 0.33 W/(m K).", "By the fitted force constants, the lowest optical mode at Γ is 62 cm⁻¹, moving the atoms mostly perpendicular to c, with 73% of its kinetic energy on Y (38% on Y1 and 35% on Y2) and 24% on S; and the lowest mode of the waves that double the cell, at M, is 53 cm⁻¹, moving the atoms mostly perpendicular to c, with 58% of its kinetic energy on Y (34% on Y1 and 24% on Y2) and 34% on S. A mode can be low because its atoms are heavy, so these shares needn't show which atom is held most loosely.", "At 600 K its phonons are strongly damped. Heat then also shifts their frequencies, which is left out, and can change the value by a third or more.", "A separate calculation of its harmonic spectrum, by frozen waves, found no imaginary mode at its own wavevectors.", "The remaining notes are on the crystal's structure and ground state.", "The magnetic order is undecided, since the lowest states are too close to rank with confidence.", "The gap depends on the order: in r²SCAN and on the same k-points, another state, with opposed spins and no net moment, has a gap that is 0.06 eV wider.", "Without a U, the gap in r²SCAN of a compound with moments on an open d shell can be several times too narrow."]}, "run_times": {"this_property": ["Drawing of randomly displaced supercells: 3 s on 4 vCPUs (AMD EPYC).", "r²SCAN single point, 96 runs (spin-polarised): from 17 s (69 atoms, 6 k-points) to 4.7 min (115 atoms, 12 k-points) on 16 vCPUs, summing to 96 min.", "PBEsol+U single point (23 atoms, 24 k-points, spin-polarised): 40 s on 4 vCPUs (Intel Xeon).", "PBEsol+U single point (23 atoms, 112 k-points, spin-polarised): 12 s on 16 vCPUs (AMD EPYC).", "PBEsol+U relaxation (23 atoms, 24 k-points, spin-polarised, 7 steps): 9 s on 16 vCPUs (AMD EPYC).", "PBEsol+U single point with band energies, 3 runs (23 atoms, 112 k-points, spin-polarised): from 30 s (bands at 7 k-points) to 76 s (bands at 31 k-points) on 16 vCPUs (Intel Xeon), summing to 2.7 min.", "PBEsol+U DFPT permittivity and Born charges with their ground state (23 atoms, 36 k-points, further k-points of its own for the field's response, spin-polarised): 2.1 min on 16 vCPUs (Intel Xeon).", "phono3py and FourPhonon, phonon Boltzmann transport with three-phonon scattering and randomly sampled four-phonon processes, after a fit of force constants to given forces (23 atoms, 275 three-phonon q-points): 9.9 min on 16 vCPUs (AMD EPYC).", "Together these used 30 vCPU-hours."]}}